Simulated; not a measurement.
{"formula": "Bi2O3", "space_group": "P31c", "property": "orbital make-up of the electronic states", "method": {"name": "r²SCAN, with Löwdin's projections of the states", "program": "our DFT code", "known_error": "In our tests on 61 crystals, our DFT code and VASP agreed within 0.05 eV on a centre and 1 point on a share nine times in ten, but another choice of orbitals often changes a share by 10 to 60% of itself, and typically moves a centre by 0.1 eV, or by 0.3 for an early metal's d and 0.7 for a metal's p."}, "notes": ["Our DFT code projects the states on free atoms' orbitals, made orthogonal by Löwdin's method, and our own script averages over energy, so counts and shares are approximate.", "A shell's centre is the mean energy of the middle 80% of its filled states, over all its element's atoms, and its marks are the means around their 10% and 90% points. Its count includes its share of the bonds, so a formally empty shell has one too.", "What a shell has below the lowest energy that is counted, as in the 2s bands of N, O and F, is left out, so its count can be short.", "Energies are from the valence-band top, and states are counted down to −12 eV, or −17 for Bi 6s. A shell may have gaps between its marks, so its centre is a mean and needn't be a level. Weight in a distant band can pull a mark far out, and the centre too.", "The shares of the highest filled and the lowest empty state are means over any states that are degenerate with them. Those within 0.3 eV can differ, since a flatter band nearby can outweigh that state.", "The rest of the states lies in shells that aren't named, such as most elements' outer s, or in no orbital, as between the atoms.", "These states are calculated without spin–orbit coupling, which would split Bi 6p.", "The remaining notes are on the crystal's structure and ground state.", "With spin–orbit coupling a gap in r²SCAN is usually too narrow, so it needn't be nearer the real one than the gap without."], "structure": {"cell": {"a": 7.804, "c": 6.087}, "sites": [["Bi", "2b", "1/3", "2/3", 0], ["Bi", "6c", 0.1434, 0.3412, 0.4978], ["O", "6c", 0.0807, 0.4921, 0.8006], ["O", "6c", 0.1159, 0.8669, 0.1175]], "relaxed_in": "r²SCAN", "starting_structure": "a calculated one from the Materials Project"}, "values": {"filled_shells": {"Bi 6s": {"electrons_per_atom": 1.7, "centre_eV": -8.31, "lower_mark_eV": -10.2, "upper_mark_eV": -1.0}, "Bi 6p": {"electrons_per_atom": 1.4, "centre_eV": -3.45, "lower_mark_eV": -5.1, "upper_mark_eV": -1.1}, "O 2p": {"electrons_per_atom": 5.0, "centre_eV": -2.39, "lower_mark_eV": -5.5, "upper_mark_eV": -0.7}}, "shares_within_0.3_eV_of_the_valence_band_top_percent": {"O 2p": 71, "Bi 6s": 16, "Bi 6p": 10, "the rest": 3}, "shares_within_0.3_eV_of_the_conduction_band_bottom_percent": {"Bi 6p": 58, "O 2p": 13, "Bi 6s": 11, "the rest": 17}, "shares_of_the_highest_filled_state_percent": {"O 2p": 76, "Bi 6s": 18, "Bi 6p": 4, "the rest": 2}, "shares_of_the_lowest_empty_state_percent": {"Bi 6p": 60, "Bi 6s": 12, "O 2p": 10, "the rest": 18}}, "ground_state": {"method": "r²SCAN", "program": "our DFT code", "energy_above_hull_meV_per_atom": 35, "magnetic_order": "none"}, "notes_on_the_results": {"notes": ["The remaining notes are on the crystal's structure and ground state.", "The crystal lies 35 meV per atom above another structure of this formula, a measured one (COD 1526458) in space group P2_1/c.", "Without spin–orbit coupling, a wide gap in r²SCAN of an oxide of Bi is typically within about 10% of the measured edge of absorption."]}, "run_times": {"this_property": ["Our DFT code, r²SCAN single point with density of states (20 atoms, 4×4×4 k-mesh, 576-point k-mesh for the density of states): 71 s on 16 vCPUs (AMD EPYC)."]}}